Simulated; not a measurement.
{"formula": "Sc3CoGa5", "space_group": "Amm2", "property": "altermagnetism and spin splitting", "method": {"name": "r²SCAN", "program": "dft", "known_error": "Its classing of a given order agreed with a second analysis for all 137 antiferromagnets in our tests, so it is as sure as the calculated order and structure."}, "notes": ["The remaining notes are on the crystal's structure and ground state.", "r²SCAN puts the magnetic metals Cr, Fe and Co too low in energy beside many of their compounds, so one that has been made can seem unstable, most of all where that element is among its competing phases."], "caution": "The crystal's structure or ground state is in some doubt; see the notes after the results.", "structure": {"cell": {"a": 4.085, "b": 11.761, "c": 6.337}, "sites": [["Sc", "2a", 0, 0, 0], ["Sc", "4d", 0, 0.2156, 0.3367], ["Co", "2b", 0.5, 0, 0.3137], ["Ga", "2a", 0, 0, 0.5171], ["Ga", "4e", 0.5, 0.1293, 0.6468], ["Ga", "4e", 0.5, 0.1557, 0.0544]], "relaxed_in": "r²SCAN", "starting_structure": "a calculated one from the Materials Project"}, "values": {"is_altermagnet": false, "largest_spin_moment_within_a_sphere_μB": 0.98}, "ground_state": {"method": "r²SCAN", "program": "dft", "energy_above_hull_meV_per_atom": 49, "magnetic_order": "antiferromagnetic"}, "notes_on_the_results": {"notes": ["In the calculated order, spins are opposed in all of the Co–Co pairs at 4.08 Å. The real crystal's pattern can be another.", "It isn't an altermagnet, since a translation takes one spin's atoms to the other's, which makes the two spins' bands the same at every k-point. None of the orders that were searched is one.", "The remaining notes are on the crystal's structure and ground state.", "The crystal lies 49 meV per atom above another structure of this formula, one built by analogy with a form of Lu₃CoGa₅, in space group P-62m.", "Only some starts reach its moments, and DFT often gives such a metal moments that the real one lacks, so this one's may not be real."]}}